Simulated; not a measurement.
{"formula": "LaYGaSn", "space_group": "Amm2", "property": "a calculation that gave no result", "of": {"calculation": "magnetocrystalline anisotropy", "settings": {"functional": "r2SCAN", "self-consistent": false}}, "method": {"name": "magnetocrystalline anisotropy, for the crystal as relaxed in r²SCAN", "program": "dft"}, "caution": "The crystal's structure or ground state is in some doubt; see the notes after the results.", "structure": {"cell": {"a": 4.236, "b": 4.585, "c": 11.562}, "sites": [["La", "2a", 0, 0, 0], ["Y", "2b", 0.5, 0, 0.2813], ["Ga", "2b", 0.5, 0, 0.5609], ["Sn", "2a", 0, 0, 0.7168]], "relaxed_in": "r²SCAN", "starting_structure": "a calculated one from the Alexandria database"}, "ground_state": {"method": "r²SCAN", "program": "dft", "energy_above_hull_meV_per_atom": 69, "magnetic_order": "antiferromagnetic", "kind_of_order_is_decided_in_this_method": false}, "notes_on_the_results": {"notes": ["The anisotropy is not settled, since the spins' response to spin–orbit coupling could not be solved.", "The remaining notes are on the crystal's structure and ground state.", "The magnetic order is undecided, since the lowest states are too close to rank with confidence. Only some starts reach its moments, and DFT often gives such a metal moments that the real one lacks, so this one's may not be real."]}, "run_times": {"this_calculation": ["r²SCAN single point with force-theorem magnetic anisotropy, stopped by an error (8 atoms, 216 k-points, spin-polarised): 57 s on 16 vCPUs (AMD EPYC)."]}}